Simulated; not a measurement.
{"material": "amorphous Si₃₉B₂₈Al₂₀Zr₁₃ oxide", "family": "silicate glasses and oxynitrides", "design": {"base": "Si", "second": "Al", "second_percent": 20, "third": "B", "third_percent": 28, "fourth": "Zr", "fourth_percent": 13, "nitrogen": 0}, "nominal_atomic_percent": {"Al": 7.25, "B": 10.14, "O": 63.77, "Si": 14.13, "Zr": 4.71}, "method": "One cell of this glass, which learned potentials quenched from the melt and DFT then relaxed. One cell's values scatter about the glass's. Springs kept the hot anions from pairing. So fast a quench leaves more disorder than a real glass has, and the composition may really crystallise or unmix. VASP then calculated the cells in r²SCAN+rVV10 at one k-point, without spin. A cell counts as relaxed if no force is over 0.15 eV/Å. A learned potential proposes how the ions follow a strain or a field, and directions in which it slides are pinned. That can leave one cell's modulus a fifth too high. The moduli are Voigt's averages, an upper bound. Neighbours are counted within 1.32 times the cation's usual distance to its three nearest anions, and their means are over the cations. The mean bond length averages each kind of bond's median. The formation energy is from the elements' crystals and molecules, whose runs had their own cutoff and k-meshes, with no correction. The electrons' responses are plain r²SCAN's. The spectrum is of independent electrons on a finer mesh, with the empty bands raised by HSE06's shift. Tauc's line is fitted where α is 30,000 to 200,000 per cm, and no gap is given where it ends well below the cells' lowest transitions. The index is at 633 nm, from ε∞ in a finite field, with that spectrum's dispersion.", "check_against_measurements": {"summary": "Against measurements on dense films and bulk glasses of oxides and oxynitrides, this method's mean error, and its root-mean-square error in a change, were: density 1% low and 5% (45 cases); Young's modulus 18% low and 21% (29 cases); index 1% high and 3% (34 cases); dielectric constant κ 3% low and 37% (76 cases); Tauc gap 13% low and 23% (31 cases, and 1 with no value). Over amorphous materials of all sorts, they were 1% high and 2% for 50 bond lengths, and 1% high and 13% for 53 coordination numbers. No formation energy or thermal conductivity was compared.", "properties": {"density": {"bar": "met", "least_change_taken_as_resolved": "12%"}, "Young's modulus": {"bar": "missed, with an error in a change of 21% (23% among films), against a bar of 11% and 64% for predicting no change", "least_change_taken_as_resolved": "26%"}, "refractive index": {"bar": "missed, with an error in a change of 4.1% among films, against a bar of 3.5% and 19% for predicting no change", "least_change_taken_as_resolved": "7%"}, "dielectric constant κ": {"bar": "missed, with an error in a change of 37% (45% among films), against a bar of 15% and 90% for predicting no change", "least_change_taken_as_resolved": "57%"}, "Tauc gap": {"bar": "missed, with an error in a change of 23%, against a bar of 9% and 39% for predicting no change", "least_change_taken_as_resolved": "26%"}, "mean bond length": {"bar": "missed, with an error in a change of 2.7% among films, against a bar of 2% and 22% for predicting no change", "least_change_taken_as_resolved": "4%"}, "mean coordination number": {"bar": "missed, with an error in a change of 13% (15% among films), against a bar of 10% and 69% for predicting no change", "least_change_taken_as_resolved": "17%"}}}, "atoms_in_the_cell": {"Al": 7, "B": 9, "O": 62, "Si": 14, "Zr": 5}, "density_g_per_cm3": 2.585, "youngs_modulus_gpa": 67.767, "mean_coordination": 4.114, "mean_bond_length_angstrom": 1.709, "formation_energy_ev_per_atom": -3.002, "static_dielectric_constant": 5.586, "refractive_index": 1.564, "tauc_gap_ev": 5.676, "bulk_modulus_gpa": 39.984, "shear_modulus_gpa": 27.83, "electronic_dielectric_constant": 2.41, "hse06_gap_between_levels_at_gamma_ev": 5.48, "failures": [], "structure_from_the_learned_potential": {"cubic_cell_side_angstrom": 11.113, "positions_angstrom": {"Al": [[3.311, 10.807, 10.684], [8.029, 6.79, 10.078], [8.648, 1.671, 2.519], [7.525, 8.605, 3.679], [5.936, 1.508, 0.007], [4.381, 9.816, 3.857], [11.035, 10.033, 7.198]], "B": [[8.542, 0.241, 0.461], [10.822, 3.048, 3.61], [2.16, 0.387, 8.094], [6.286, 0.092, 3.325], [7.038, 4.069, 4.914], [1.555, 6.017, 7.366], [5.022, 9.046, 6.051], [4.382, 1.43, 2.03], [8.51, 0.486, 7.178]], "O": [[5.683, 8.959, 7.237], [6.402, 9.505, 0.712], [1.032, 10.817, 8.269], [6.255, 9.874, 3.688], [3.331, 0.158, 8.905], [7.794, 8.505, 5.39], [8.886, 9.067, 2.774], [0.184, 10.137, 3.098], [1.497, 5.472, 6.121], [10.178, 4.196, 3.931], [4.971, 5.07, 8.872], [9.727, 6.522, 5.545], [2.754, 6.154, 8.01], [7.973, 6.809, 7.524], [6.854, 3.492, 7.933], [9.121, 4.41, 7.0], [6.646, 7.123, 3.063], [7.82, 6.977, 0.696], [5.495, 2.404, 1.762], [3.285, 3.655, 7.475], [9.714, 6.878, 9.812], [4.131, 9.278, 10.644], [7.331, 5.224, 9.869], [4.491, 10.292, 5.76], [0.408, 6.417, 7.967], [7.526, 2.966, 5.488], [0.84, 8.354, 9.717], [7.97, 3.265, 2.313], [1.755, 0.688, 4.33], [4.234, 8.999, 2.239], [3.707, 6.148, 3.333], [1.12, 3.173, 3.69], [6.046, 4.055, 3.932], [6.088, 11.079, 9.761], [3.165, 1.967, 2.454], [4.675, 5.531, 6.25], [2.575, 9.398, 3.932], [7.306, 8.513, 9.425], [5.192, 7.16, 0.765], [1.719, 10.438, 0.095], [0.67, 9.747, 5.687], [6.106, 4.987, 1.582], [10.208, 1.916, 3.262], [7.621, 1.213, 0.625], [2.287, 1.29, 7.08], [9.415, 10.66, 6.848], [8.525, 10.446, 10.576], [10.15, 8.626, 7.881], [7.334, 5.36, 5.342], [5.856, 2.929, 10.195], [9.45, 0.186, 1.514], [1.944, 7.885, 0.899], [7.366, 0.823, 3.338], [4.886, 1.643, 6.948], [0.822, 6.969, 3.441], [7.254, 11.054, 7.331], [3.315, 2.625, 5.028], [4.346, 0.793, 0.628], [4.917, 0.438, 3.072], [10.696, 9.068, 0.8], [4.848, 8.153, 5.028], [8.856, 1.778, 7.394]], "Si": [[1.047, 8.972, 0.082], [4.93, 8.747, 0.791], [6.525, 6.544, 1.477], [10.83, 7.519, 8.919], [7.028, 9.816, 10.351], [8.104, 3.15, 7.027], [3.952, 5.122, 7.645], [6.436, 3.62, 2.336], [8.577, 5.833, 6.41], [3.45, 2.329, 6.609], [10.1, 9.803, 2.088], [1.231, 10.287, 4.312], [2.34, 2.101, 3.835], [6.272, 4.194, 9.299]], "Zr": [[2.503, 7.626, 2.72], [5.215, 6.171, 4.502], [0.15, 5.662, 4.692], [5.238, 11.05, 7.761], [8.0, 8.827, 7.238]]}}, "structure_relaxed_by_dft": {"cubic_cell_side_angstrom": 11.097, "positions_angstrom": {"Al": [[3.3, 10.805, 10.674], [8.021, 6.78, 10.039], [8.627, 1.654, 2.483], [7.494, 8.584, 3.667], [5.943, 1.496, 0.001], [4.366, 9.819, 3.847], [10.996, 10.056, 7.196]], "B": [[8.54, 0.209, 0.452], [10.774, 3.036, 3.598], [2.119, 0.42, 8.096], [6.277, 0.105, 3.331], [7.075, 4.062, 4.889], [1.535, 5.985, 7.366], [4.983, 9.018, 6.031], [4.375, 1.446, 2.024], [8.457, 0.479, 7.186]], "O": [[5.636, 8.915, 7.224], [6.395, 9.487, 0.706], [0.97, 10.868, 8.288], [6.244, 9.865, 3.683], [3.297, 0.173, 8.901], [7.762, 8.457, 5.375], [8.856, 9.025, 2.761], [0.161, 10.09, 3.127], [1.469, 5.386, 6.14], [10.102, 4.163, 3.956], [4.954, 5.089, 8.917], [9.769, 6.498, 5.545], [2.74, 6.142, 8.004], [7.988, 6.791, 7.522], [6.788, 3.543, 7.864], [9.121, 4.388, 7.012], [6.625, 7.114, 3.046], [7.793, 6.986, 0.669], [5.498, 2.405, 1.749], [3.327, 3.646, 7.485], [9.709, 6.891, 9.811], [4.126, 9.278, 10.601], [7.357, 5.2, 9.837], [4.467, 10.277, 5.739], [0.394, 6.424, 7.95], [7.553, 2.954, 5.466], [0.852, 8.364, 9.695], [7.976, 3.258, 2.267], [1.749, 0.703, 4.28], [4.226, 9.001, 2.223], [3.737, 6.101, 3.337], [1.099, 3.204, 3.703], [6.076, 4.059, 3.909], [6.083, 11.07, 9.756], [3.163, 2.01, 2.441], [4.695, 5.542, 6.277], [2.569, 9.382, 3.915], [7.285, 8.492, 9.392], [5.165, 7.151, 0.756], [1.723, 10.421, 0.133], [0.702, 9.781, 5.715], [6.104, 4.981, 1.549], [10.199, 1.9, 3.205], [7.618, 1.183, 0.639], [2.267, 1.313, 7.072], [9.376, 10.66, 6.813], [8.524, 10.411, 10.537], [10.129, 8.637, 7.87], [7.364, 5.355, 5.325], [5.888, 2.91, 10.162], [9.441, 0.145, 1.512], [1.959, 7.858, 0.897], [7.359, 0.837, 3.353], [4.877, 1.605, 6.934], [0.86, 6.969, 3.461], [7.211, 11.001, 7.336], [3.307, 2.638, 5.021], [4.342, 0.794, 0.625], [4.903, 0.452, 3.069], [10.69, 9.026, 0.812], [4.818, 8.137, 4.99], [8.779, 1.769, 7.446]], "Si": [[1.056, 8.95, 0.091], [4.915, 8.742, 0.773], [6.508, 6.541, 1.46], [10.816, 7.529, 8.904], [7.018, 9.794, 10.326], [8.074, 3.15, 7.024], [3.959, 5.127, 7.666], [6.444, 3.622, 2.311], [8.604, 5.818, 6.405], [3.454, 2.327, 6.601], [10.082, 9.759, 2.095], [1.236, 10.278, 4.31], [2.33, 2.129, 3.821], [6.266, 4.196, 9.282]], "Zr": [[2.542, 7.593, 2.716], [5.237, 6.153, 4.519], [0.18, 5.601, 4.662], [5.197, 10.998, 7.762], [7.988, 8.809, 7.22]]}}, "run_times": ["melt and quench on the learned potential PET-MAD-S 1.6 (with VASP's single points, to correct its pressure), 6 runs (97 to 102 atoms): 4,687 to 6,573 s each on 4 vCPUs (AMD EPYC, Intel Xeon).", "r²SCAN+rVV10 relaxation in VASP, 6 runs (97 to 102 atoms): 284 to 1,100 s each on 16 vCPUs (AMD EPYC, Intel Xeon).", "r²SCAN response to a field in VASP, 4 runs (97 to 102 atoms): 1,317 to 1,697 s each on 16 vCPUs (AMD EPYC).", "r²SCAN response to a field in VASP (again, by damped steps, as the Born charges had missed their sum rule) (102 atoms): 2,266 s on 16 vCPUs (AMD EPYC).", "r²SCAN+rVV10 force constants in VASP, 4 runs (97 to 102 atoms): 572 to 922 s each on 16 vCPUs (AMD EPYC).", "r²SCAN+rVV10 elastic constants in VASP, 5 runs (97 to 102 atoms): 688 to 1,039 s each on 16 vCPUs (AMD EPYC, Intel Xeon).", "HSE06 levels in VASP, 4 runs (97 to 102 atoms): 160 to 218 s each on 16 vCPUs (AMD EPYC).", "r²SCAN optical spectrum in VASP, 4 runs (97 to 102 atoms): 642 to 811 s each on 16 vCPUs (AMD EPYC).", "r²SCAN+rVV10 elastic constants in VASP, with no result: 1,102 s on 16 vCPUs (AMD EPYC)."]}